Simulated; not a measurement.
{"material": "amorphous Hf₀.₆Sc₀.₄O₁.₈ on monolayer WSe₂", "family": "amorphous insulators on monolayer channels", "design": {"channel": "WSe2", "host": "Hf", "guest": "Sc", "share": 0.4, "nitrogen": 0}, "what": "one periodic stack of amorphous Hf₀.₆Sc₀.₄O₁.₈ and monolayer WSe₂, with two interfaces", "formula": "Hf27Sc18W12H8O85Se24", "method": "A stack is periodic, with one perfect trigonal prismatic sheet of 12 formula units between the two faces of a film of the insulator. The film was melted and quenched alone by the learned potential PET-MAD, with every mass set to 25 u, and four hydrogens on each face, which extra anions balance (two H₂O in an oxide). Restraints kept it within 21 Å, the anions apart, and each hydrogen on an anion near its face. That potential, with D3's dispersion, laid the sheet on the film and set the stack's height. Then r²SCAN+rVV10 relaxed its atoms for up to about eight steps at Γ, and r²SCAN at one other k-point lined up the sheet and the film's middle by the potentials at their atoms. The insulator's edges are medians over 6 cells of the glass alone, which PET-MAD quenched and r²SCAN relaxed. They are from PBE0 with 1/ε∞ of exact exchange, in one snapshot of PET-MAD's zero-point and 300 K vibrations. The sheet is cut from the 2H crystal, as r²SCAN+rVV10 relaxes that. Its edges are the free sheet's in HSE06, each moved as spin–orbit coupling moves r²SCAN's. The code is our DFT code, but for the crystal, the spin–orbit shifts and the glass's ε∞, which are VASP's.", "check_against_measurements": {"summary": "This method failed its check, against 20 barriers for holes by photoemission on MoS₂ and WS₂ of one or more layers. A change of insulator was 1.31 eV off (root mean square), where 0.5 was allowed and predicting no change gives 1.28. The values were 1.0 eV off, and the worst, one each of TiO₂ and ZnO, 2.5 eV. Three changes of channel on silica were 0.95 eV off, against 0.57. Six conduction edges by internal photoemission were from 0.4 eV too low to 1.4 eV too high. These figures are from before hydrogen was tethered to the anions in the melt. The channel's gap, which the barrier for electrons subtracts, is unchecked, as are the density, the permittivity and the bonds.", "properties": {}}, "caveats": ["The barriers rest on the dipoles of the film's faces, which the potential and the assumed amount of hydrogen set, and the standard errors leave that out. The potential feels no long-range field, and nothing keeps a film unpolarised. So a stack's barriers are for the film's middle, between faces whose own can differ by 2 eV. An insulator that is grown on a sheet may meet it quite differently, and its screening of the sheet's gap isn't included.", "A stack has a gap if r²SCAN gives it over 0.3 eV at its one k-point. The others are averaged in, and the mean is unsound if they are the majority.", "By our own rule, a cell is partly crystallised if its cations' strongest Bragg peak is over half a perfect crystal's. Glassy ones have 0.15 to 0.4 of it, and some lie between.", "The hybrid's gaps of these glasses can miss those of real films by about 2 eV either way. Silica's is 9.9 eV against a measured 8.9 (Afanas'ev and Stesmans, 2000).", "The quick quench leaves defects in some films, such as molecules of water, or silicon with under four anions."], "this_stack": {"electron_barrier_ev": 1.289, "hole_barrier_ev": 3.021, "r2scan_gap_at_one_k_point_ev": 2.285}, "mean_of_all_stacks": {"electron_barrier_ev": 1.854, "hole_barrier_ev": 2.458, "percent_with_a_gap": 100.0}, "partly_crystallised": false, "strongest_bragg_peak_of_the_cations": 0.317, "closest_pair_across_without_hydrogen": {"atoms": "Se–O", "angstrom": 3.04}, "hydrogens_on_no_anion": 0, "quench_ps": 14.1, "structure_from_learned_potential": {"lattice_angstrom": [[11.424, 0.0, 0.0], [-5.712, 9.894, 0.0], [0.0, 0.0, 25.288]], "sites_fractional": [["W", 0.1835, 0.6695, 0.0591], ["Se", 0.8533, 0.3377, 0.9964], ["Se", 0.8511, 0.3377, 0.1262], ["W", 0.3516, 0.0064, 0.0592], ["Se", 0.0165, 0.6705, 0.994], ["Se", 0.0189, 0.6716, 0.1254], ["W", 0.1844, 0.1711, 0.0603], ["Se", 0.851, 0.8377, 0.994], ["Se", 0.8506, 0.8379, 0.1253], ["W", 0.3499, 0.5038, 0.0594], ["Se", 0.0185, 0.1714, 0.9945], ["Se", 0.0176, 0.1699, 0.1264], ["W", 0.5197, 0.8382, 0.0584], ["Se", 0.1835, 0.5029, 0.9937], ["Se", 0.1855, 0.5057, 0.1261], ["W", 0.5176, 0.3379, 0.0602], ["Se", 0.1839, 0.0048, 0.994], ["Se", 0.1844, 0.0037, 0.1258], ["W", 0.6839, 0.6714, 0.0598], ["Se", 0.3511, 0.3369, 0.9942], ["Se", 0.3509, 0.3385, 0.1259], ["W", 0.8512, 0.0047, 0.0599], ["Se", 0.5177, 0.6698, 0.9932], ["Se", 0.5163, 0.6712, 0.1243], ["W", 0.6839, 0.1702, 0.0605], ["Se", 0.351, 0.8383, 0.9935], ["Se", 0.353, 0.8383, 0.1226], ["W", 0.8513, 0.5052, 0.0606], ["Se", 0.5195, 0.1726, 0.9943], ["Se", 0.5172, 0.1711, 0.1258], ["W", 0.0176, 0.8378, 0.0599], ["Se", 0.6848, 0.5041, 0.9947], ["Se", 0.6843, 0.5056, 0.126], ["W", 0.0199, 0.3377, 0.0609], ["Se", 0.6863, 0.0065, 0.9935], ["Se", 0.684, 0.0031, 0.1257], ["Hf", 0.4686, 0.925, 0.6], ["Hf", 0.2394, 0.9568, 0.5101], ["Sc", 0.8835, 0.1384, 0.7753], ["O", 0.7045, 0.3464, 0.8932], ["Sc", 0.6172, 0.2705, 0.6596], ["O", 0.2363, 0.1748, 0.3592], ["Sc", 0.7611, 0.5593, 0.7216], ["O", 0.1473, 0.715, 0.742], ["O", 0.3367, 0.5823, 0.2484], ["O", 0.6852, 0.8099, 0.3423], ["O", 0.8906, 0.1221, 0.534], ["Hf", 0.6868, 0.9566, 0.5069], ["Hf", 0.8411, 0.2764, 0.5283], ["Hf", 0.7801, 0.0724, 0.6541], ["O", 0.9233, 0.4818, 0.5568], ["O", 0.728, 0.3336, 0.4855], ["O", 0.76, 0.5997, 0.3236], ["O", 0.569, 0.397, 0.7051], ["O", 0.2204, 0.5791, 0.5376], ["O", 0.5419, 0.865, 0.445], ["O", 0.8385, 0.2458, 0.8195], ["O", 0.5905, 0.191, 0.7539], ["O", 0.3191, 0.5986, 0.4331], ["Sc", 0.5012, 0.6878, 0.3901], ["Sc", 0.1008, 0.8457, 0.2711], ["O", 0.9438, 0.2591, 0.6995], ["Sc", 0.4575, 0.9593, 0.3949], ["O", 0.1016, 0.9402, 0.6775], ["O", 0.6182, 0.3385, 0.5838], ["O", 0.6111, 0.082, 0.5354], ["O", 0.9607, 0.7209, 0.6039], ["O", 0.8847, 0.3605, 0.3621], ["O", 0.4528, 0.5277, 0.6148], ["O", 0.6251, 0.6739, 0.2326], ["O", 0.0415, 0.6082, 0.4151], ["Sc", 0.2725, 0.5243, 0.6056], ["O", 0.9525, 0.0574, 0.6398], ["O", 0.0983, 0.9787, 0.558], ["Hf", 0.5344, 0.2062, 0.5172], ["O", 0.3465, 0.1661, 0.4999], ["Hf", 0.104, 0.8574, 0.7498], ["O", 0.9317, 0.7619, 0.2338], ["Hf", 0.9675, 0.1697, 0.4489], ["Sc", 0.8856, 0.5505, 0.47], ["O", 0.3088, 0.0074, 0.7634], ["O", 0.7608, 0.47, 0.407], ["Hf", 0.2993, 0.708, 0.2908], ["Hf", 0.9036, 0.8393, 0.6496], ["Hf", 0.4512, 0.4814, 0.6918], ["O", 0.5196, 0.1256, 0.4415], ["Hf", 0.8305, 0.8334, 0.3982], ["O", 0.0244, 0.8751, 0.8176], ["O", 0.2206, 0.2014, 0.6294], ["O", 0.9889, 0.3583, 0.4728], ["O", 0.1047, 0.7076, 0.3231], ["O", 0.1101, 0.2634, 0.2844], ["Hf", 0.0733, 0.1564, 0.5735], ["O", 0.1779, 0.0442, 0.2706], ["O", 0.5091, 0.8698, 0.2515], ["O", 0.9343, 0.0483, 0.3836], ["Hf", 0.3575, 0.7288, 0.4905], ["O", 0.3924, 0.0602, 0.5737], ["O", 0.51, 0.2946, 0.8259], ["O", 0.5231, 0.7675, 0.534], ["Hf", 0.0434, 0.0816, 0.3118], ["O", 0.4499, 0.3714, 0.4332], ["O", 0.6507, 0.6575, 0.419], ["Sc", 0.4158, 0.2225, 0.7559], ["O", 0.5868, 0.0724, 0.6555], ["O", 0.289, 0.8475, 0.447], ["O", 0.3146, 0.3105, 0.7299], ["Hf", 0.6392, 0.8273, 0.7456], ["O", 0.986, 0.8646, 0.3411], ["O", 0.0535, 0.1459, 0.7544], ["Sc", 0.1063, 0.6617, 0.5701], ["O", 0.8131, 0.4528, 0.6641], ["O", 0.4207, 0.1515, 0.6804], ["O", 0.0963, 0.3325, 0.6065], ["O", 0.7906, 0.9194, 0.7998], ["O", 0.3028, 0.8285, 0.5486], ["O", 0.9247, 0.7478, 0.435], ["O", 0.5696, 0.6287, 0.7406], ["O", 0.3308, 0.8909, 0.6628], ["O", 0.7696, 0.1309, 0.453], ["Sc", 0.9622, 0.4005, 0.6477], ["O", 0.6645, 0.9465, 0.5939], ["Hf", 0.9183, 0.8121, 0.5191], ["O", 0.8545, 0.9711, 0.2758], ["O", 0.3005, 0.9591, 0.3507], ["O", 0.836, 0.9143, 0.4726], ["Sc", 0.1244, 0.4721, 0.4086], ["O", 0.7148, 0.6305, 0.6429], ["Hf", 0.6978, 0.2516, 0.398], ["O", 0.8033, 0.4899, 0.7825], ["Hf", 0.1323, 0.2556, 0.6921], ["O", 0.4252, 0.7386, 0.6329], ["O", 0.5598, 0.2838, 0.3503], ["O", 0.4543, 0.5218, 0.3446], ["Hf", 0.2648, 0.2203, 0.4369], ["O", 0.1598, 0.9889, 0.442], ["O", 0.2367, 0.8004, 0.2355], ["O", 0.4581, 0.8236, 0.7448], ["O", 0.2621, 0.4811, 0.6899], ["Hf", 0.7138, 0.3163, 0.8161], ["O", 0.8142, 0.2407, 0.6098], ["Sc", 0.604, 0.7347, 0.606], ["Hf", 0.7873, 0.7556, 0.2759], ["O", 0.6365, 0.0793, 0.3518], ["Sc", 0.9089, 0.5397, 0.3484], ["O", 0.0664, 0.7568, 0.5093], ["O", 0.1254, 0.1918, 0.4965], ["O", 0.7826, 0.6093, 0.5202], ["O", 0.7246, 0.8537, 0.6746], ["O", 0.2044, 0.5315, 0.3342], ["Sc", 0.6643, 0.9527, 0.3053], ["Hf", 0.7784, 0.5361, 0.5935], ["O", 0.8058, 0.8304, 0.575], ["Hf", 0.4664, 0.0029, 0.7244], ["O", 0.3931, 0.3254, 0.2688], ["Sc", 0.3582, 0.1487, 0.3157], ["O", 0.1339, 0.5867, 0.6383], ["O", 0.1402, 0.3042, 0.4094], ["Hf", 0.5906, 0.4736, 0.3782], ["O", 0.8972, 0.7582, 0.7225], ["Hf", 0.127, 0.8219, 0.3968], ["Hf", 0.2867, 0.427, 0.2958], ["Sc", 0.2739, 0.6953, 0.6966], ["O", 0.4413, 0.8028, 0.3454], ["Sc", 0.2663, 0.0508, 0.6345], ["O", 0.7108, 0.034, 0.7304], ["H", 0.532, 0.6515, 0.2378], ["H", 0.2941, 0.8411, 0.205], ["H", 0.5244, 0.8612, 0.2146], ["H", 0.4836, 0.3865, 0.2565], ["H", 0.7775, 0.3511, 0.9138], ["H", 0.5023, 0.3316, 0.8589], ["H", 0.8582, 0.8934, 0.8085], ["H", 0.0763, 0.922, 0.8482]]}, "structure_after_r2scan": {"lattice_angstrom": [[11.424, 0.0, 0.0], [-5.712, 9.894, 0.0], [0.0, 0.0, 25.288]], "sites_fractional": [["W", 0.2277, 0.7574, 0.0599], ["Se", 0.8957, 0.4246, 0.9962], ["Se", 0.895, 0.4254, 0.1271], ["W", 0.3939, 0.0925, 0.0611], ["Se", 0.0607, 0.7584, 0.9943], ["Se", 0.0623, 0.7585, 0.126], ["W", 0.2278, 0.2579, 0.0613], ["Se", 0.8945, 0.925, 0.9949], ["Se", 0.8947, 0.9246, 0.1272], ["W", 0.3943, 0.5916, 0.0606], ["Se", 0.0617, 0.258, 0.9951], ["Se", 0.0614, 0.2579, 0.1276], ["W", 0.5627, 0.9258, 0.0601], ["Se", 0.2277, 0.5904, 0.9943], ["Se", 0.2285, 0.5924, 0.1268], ["W", 0.5618, 0.4252, 0.0612], ["Se", 0.228, 0.0922, 0.9948], ["Se", 0.2273, 0.0913, 0.1275], ["W", 0.7284, 0.7576, 0.0609], ["Se", 0.3947, 0.4244, 0.9951], ["Se", 0.3947, 0.4256, 0.1271], ["W", 0.8946, 0.0917, 0.0611], ["Se", 0.5619, 0.758, 0.9945], ["Se", 0.5614, 0.759, 0.1259], ["W", 0.727, 0.2575, 0.0613], ["Se", 0.3951, 0.9263, 0.9945], ["Se", 0.3952, 0.9249, 0.1254], ["W", 0.8944, 0.5921, 0.0608], ["Se", 0.5603, 0.2578, 0.9953], ["Se", 0.5607, 0.2583, 0.1275], ["W", 0.0615, 0.9253, 0.0608], ["Se", 0.7277, 0.5909, 0.9946], ["Se", 0.7287, 0.5915, 0.1271], ["W", 0.0627, 0.4249, 0.0613], ["Se", 0.7291, 0.0931, 0.9945], ["Se", 0.7278, 0.091, 0.1271], ["Hf", 0.4586, 0.9027, 0.5994], ["Hf", 0.2271, 0.9337, 0.5093], ["Sc", 0.8727, 0.1117, 0.7753], ["O", 0.7139, 0.3463, 0.8915], ["Sc", 0.6083, 0.248, 0.6599], ["O", 0.2257, 0.1542, 0.3585], ["Sc", 0.7503, 0.5377, 0.7211], ["O", 0.1383, 0.6977, 0.7414], ["O", 0.3283, 0.5575, 0.2497], ["O", 0.6727, 0.7868, 0.3428], ["O", 0.8797, 0.1018, 0.533], ["Hf", 0.6754, 0.9354, 0.5065], ["Hf", 0.8271, 0.2534, 0.5283], ["Hf", 0.7696, 0.0498, 0.6542], ["O", 0.912, 0.4583, 0.557], ["O", 0.7149, 0.3106, 0.485], ["O", 0.746, 0.5748, 0.3235], ["O", 0.5584, 0.3743, 0.7052], ["O", 0.2083, 0.557, 0.5374], ["O", 0.5293, 0.8421, 0.4451], ["O", 0.8283, 0.2214, 0.8184], ["O", 0.5807, 0.1689, 0.7534], ["O", 0.308, 0.5767, 0.4337], ["Sc", 0.4897, 0.665, 0.3906], ["Sc", 0.0878, 0.8211, 0.2696], ["O", 0.9332, 0.2345, 0.6991], ["Sc", 0.4445, 0.9355, 0.3946], ["O", 0.0919, 0.9194, 0.677], ["O", 0.6084, 0.3156, 0.5839], ["O", 0.6011, 0.0619, 0.5351], ["O", 0.9502, 0.6978, 0.6039], ["O", 0.8691, 0.3356, 0.3605], ["O", 0.4418, 0.5055, 0.6143], ["O", 0.609, 0.6508, 0.2331], ["O", 0.0288, 0.5857, 0.4139], ["Sc", 0.2614, 0.5021, 0.6051], ["O", 0.9411, 0.0337, 0.6382], ["O", 0.0848, 0.9548, 0.5571], ["Hf", 0.5207, 0.1847, 0.5167], ["O", 0.3306, 0.142, 0.5008], ["Hf", 0.0928, 0.8373, 0.7497], ["O", 0.9163, 0.7398, 0.2339], ["Hf", 0.9561, 0.1502, 0.4481], ["Sc", 0.8745, 0.5268, 0.4695], ["O", 0.2985, 0.987, 0.7626], ["O", 0.7495, 0.4468, 0.4067], ["Hf", 0.29, 0.6854, 0.29], ["Hf", 0.8942, 0.8174, 0.6488], ["Hf", 0.4393, 0.4575, 0.6911], ["O", 0.5048, 0.1015, 0.4418], ["Hf", 0.8192, 0.8114, 0.3981], ["O", 0.0124, 0.8525, 0.8176], ["O", 0.2101, 0.1784, 0.6281], ["O", 0.9745, 0.3376, 0.4716], ["O", 0.0903, 0.6835, 0.3218], ["O", 0.0951, 0.2397, 0.2854], ["Hf", 0.0615, 0.133, 0.5725], ["O", 0.1643, 0.0202, 0.2705], ["O", 0.4981, 0.8458, 0.2519], ["O", 0.9239, 0.0264, 0.3838], ["Hf", 0.3452, 0.7078, 0.4905], ["O", 0.3826, 0.0378, 0.5727], ["O", 0.5031, 0.2707, 0.8267], ["O", 0.5097, 0.7494, 0.5351], ["Hf", 0.0304, 0.058, 0.3113], ["O", 0.4401, 0.3456, 0.435], ["O", 0.6396, 0.6342, 0.419], ["Sc", 0.4069, 0.201, 0.7565], ["O", 0.5766, 0.0492, 0.6554], ["O", 0.275, 0.8228, 0.4466], ["O", 0.303, 0.2858, 0.7291], ["Hf", 0.628, 0.8044, 0.745], ["O", 0.9729, 0.8409, 0.3408], ["O", 0.0396, 0.1148, 0.7516], ["Sc", 0.0941, 0.6397, 0.5702], ["O", 0.8029, 0.4308, 0.6637], ["O", 0.4115, 0.1296, 0.6802], ["O", 0.085, 0.3092, 0.6061], ["O", 0.7781, 0.8937, 0.7996], ["O", 0.2894, 0.8057, 0.549], ["O", 0.9129, 0.7257, 0.4351], ["O", 0.5579, 0.6065, 0.7388], ["O", 0.3208, 0.8696, 0.6621], ["O", 0.7572, 0.1084, 0.4526], ["Sc", 0.952, 0.3778, 0.6479], ["O", 0.656, 0.9258, 0.5936], ["Hf", 0.9051, 0.7883, 0.5183], ["O", 0.8398, 0.9477, 0.2763], ["O", 0.2878, 0.9361, 0.3504], ["O", 0.8222, 0.8905, 0.4725], ["Sc", 0.1147, 0.4526, 0.4089], ["O", 0.7036, 0.6075, 0.6422], ["Hf", 0.6849, 0.2279, 0.3978], ["O", 0.7974, 0.4656, 0.7798], ["Hf", 0.1214, 0.2301, 0.6912], ["O", 0.4144, 0.7162, 0.633], ["O", 0.5459, 0.2595, 0.3504], ["O", 0.4397, 0.4958, 0.3469], ["Hf", 0.2528, 0.1965, 0.4366], ["O", 0.1492, 0.9666, 0.4409], ["O", 0.231, 0.7824, 0.2351], ["O", 0.4474, 0.8015, 0.7437], ["O", 0.2515, 0.4579, 0.6893], ["Hf", 0.7073, 0.2959, 0.8158], ["O", 0.8032, 0.2184, 0.61], ["Sc", 0.5936, 0.7127, 0.6059], ["Hf", 0.7712, 0.7306, 0.2759], ["O", 0.6231, 0.0549, 0.3522], ["Sc", 0.8946, 0.5153, 0.3468], ["O", 0.0539, 0.7331, 0.5089], ["O", 0.112, 0.1679, 0.4954], ["O", 0.7724, 0.5856, 0.52], ["O", 0.7139, 0.8318, 0.6743], ["O", 0.193, 0.5103, 0.3345], ["Sc", 0.6539, 0.9308, 0.3052], ["Hf", 0.7679, 0.5128, 0.5934], ["O", 0.7933, 0.8065, 0.5746], ["Hf", 0.4551, 0.981, 0.7242], ["O", 0.3791, 0.3022, 0.2686], ["Sc", 0.3452, 0.1251, 0.3142], ["O", 0.1237, 0.5646, 0.6383], ["O", 0.1303, 0.2844, 0.409], ["Hf", 0.5779, 0.449, 0.379], ["O", 0.8864, 0.7368, 0.7215], ["Hf", 0.1139, 0.7984, 0.3956], ["Hf", 0.2729, 0.4019, 0.2977], ["Sc", 0.2644, 0.6739, 0.6966], ["O", 0.4276, 0.7781, 0.346], ["Sc", 0.2577, 0.0286, 0.6341], ["O", 0.7003, 0.0109, 0.7305], ["H", 0.5129, 0.6202, 0.2359], ["H", 0.2957, 0.835, 0.2079], ["H", 0.5145, 0.825, 0.2165], ["H", 0.4671, 0.362, 0.2537], ["H", 0.7995, 0.381, 0.9092], ["H", 0.4966, 0.31, 0.8594], ["H", 0.8457, 0.868, 0.8089], ["H", 0.0368, 0.8471, 0.8534]]}, "definitions": "The barrier for holes is the channel's valence edge less the insulator's, and that for electrons is the insulator's conduction edge less the channel's. By our own rule, the glass's valence edge passes over one filled level for every 20 anions, which in oxides usually puts it 0.2 to 0.7 eV under the highest, and with nitrogen can put it further. Its conduction edge passes over up to as many empty levels that are spread over fewer than ten atoms.", "run_times": ["r²SCAN and HSE06 on the channel in our DFT code, 2 runs (3 to 12 atoms): 24 to 45 s each on 16 vCPUs (AMD EPYC, Intel Xeon).", "melt, quench and vibrations of the glass with PET-MAD, 6 runs (98 atoms): 1,134 to 1,281 s each on 4 vCPUs (Intel Xeon).", "r²SCAN relaxation of the glass in our DFT code, 6 runs (98 atoms): 154 to 332 s each on 16 vCPUs (AMD EPYC, Intel Xeon).", "levels of the glass in our DFT code, once with HSE06 and twice with dielectric-dependent PBE0, 6 runs (98 atoms): 350 to 711 s each on 16 vCPUs (AMD EPYC, Intel Xeon).", "melt and quench of the film with PET-MAD, 16 runs (138 atoms): 1,735 to 2,803 s each on 4 vCPUs (AMD EPYC).", "relaxation of the sheet on the film with PET-MAD and D3, 16 runs (174 atoms): 469 to 743 s each on 4 vCPUs (AMD EPYC).", "r²SCAN+rVV10 relaxation of the stack in our DFT code, 16 runs (174 atoms): 105 to 289 s each on 16 vCPUs (AMD EPYC, Intel Xeon)."]}